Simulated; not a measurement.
{"series": "recombinative desorption, as the crystal changes (reaction: H* + H* → H₂(g); face: (001)-2×1; cover of the other sites: H; site: two neighbouring top atoms that aren't dimerised)", "what_changes": "the crystal", "about": "These values are gathered from the members' own records, and the series may have further members that aren't given here. A pair of members is compared in the methods that have both. The methods disagree on it if two put it in opposite orders, each by more than any stated margin, and it's otherwise too close to tell if one is within that margin. Signs are counted likewise. A percentage is null where the mean size is within the margin. Agreement between methods doesn't show that they're right.", "quantities": [{"quantity": "the barrier from the lowest earlier minimum on the surface to the saddle, in eV", "methods_and_checks": ["Plane-wave PAW DFT on slabs in the DFT code, with no zero-point terms. A learned potential proposed the structures, r²SCAN+rVV10 converged them, and any other method is a single point on those. This sort of step missed our check against measurements. Against 6 measured barriers to the desorption of H₂ from Si, Ge and diamond, and of HCl and HBr from Ge, with zero-point terms added and the lowest of our mechanisms for each, r²SCAN+rVV10 was off by 0.33 eV on average (15% of their mean size), and too high in 4. On the same structures the error was 0.34 eV (15%) in HSE06-D3(BJ), 0.43 eV (19%) in rev-vdW-DF2, 0.49 eV (21%) in RPBE. Of 8 differences over 0.3 eV between those cases, r²SCAN+rVV10 had the right sign in 8, and was off by 0.63 eV (39%) on average. Most of the references rest on desorption peaks with an assumed prefactor, and are uncertain by about 15%. The largest misses, on diamond, are each for one mechanism. RPBE has no dispersion term, so can put a state that dispersion binds, as it does a large adsorbed molecule, far too high. The methods' agreement is therefore also counted without it. A value “on a cluster” is a hybrid's on the slab, corrected to the named method on a cluster that is cut from it, and so isn't independent of that hybrid's."], "members": [{"member": "Ge, with one atom from each of two neighbouring top atoms that aren't dimerised (GeH–H and GeH–H)", "r²SCAN+rVV10": 2.08, "HSE06-D3(BJ)": 2.12, "rev-vdW-DF2": 1.83, "RPBE": 1.84}, {"member": "Si, with one atom from each of two neighbouring top atoms that aren't dimerised (SiH–H and SiH–H)", "r²SCAN+rVV10": 2.71, "CCSD(T) on a cluster": 3.02, "HSE06-D3(BJ)": 2.65, "rev-vdW-DF2": 2.59, "RPBE": 2.55, "ωB97M-V": 2.99}], "agreement": {"margin": 0.03, "all methods but RPBE and CCSD(T) on a cluster": {"on_each_member's_sign": {"agree": 2, "disagree": 0}, "on_each_pair's_order": {"agree": 1, "disagree": 0}}, "all methods": {"on_each_member's_sign": {"agree": 2, "disagree": 0}, "on_each_pair's_order": {"agree": 1, "disagree": 0}}, "HSE06-D3(BJ) against r²SCAN+rVV10": {"on_each_member's_sign": {"agree": 2, "disagree": 0}, "on_each_pair's_order": {"agree": 1, "disagree": 0}, "mean_difference": -0.01, "mean_absolute_difference_as_percent_of_the_mean_size": 2.1, "mean_absolute_difference_in_changes_between_members_as_percent_of_their_mean_size": 15.9}, "rev-vdW-DF2 against r²SCAN+rVV10": {"on_each_member's_sign": {"agree": 2, "disagree": 0}, "on_each_pair's_order": {"agree": 1, "disagree": 0}, "mean_difference": -0.185, "mean_absolute_difference_as_percent_of_the_mean_size": 7.7, "mean_absolute_difference_in_changes_between_members_as_percent_of_their_mean_size": 20.6}, "RPBE against r²SCAN+rVV10": {"on_each_member's_sign": {"agree": 2, "disagree": 0}, "on_each_pair's_order": {"agree": 1, "disagree": 0}, "mean_difference": -0.2, "mean_absolute_difference_as_percent_of_the_mean_size": 8.4, "mean_absolute_difference_in_changes_between_members_as_percent_of_their_mean_size": 12.7}}}, {"quantity": "the largest rise on the whole way from the reactants to the products, any desorption included, in eV", "methods_and_checks": ["Plane-wave PAW DFT on slabs in the DFT code, with no zero-point terms. A learned potential proposed the structures, r²SCAN+rVV10 converged them, and any other method is a single point on those. This sort of step missed our check against measurements. Against 6 measured barriers to the desorption of H₂ from Si, Ge and diamond, and of HCl and HBr from Ge, with zero-point terms added and the lowest of our mechanisms for each, r²SCAN+rVV10 was off by 0.33 eV on average (15% of their mean size), and too high in 4. On the same structures the error was 0.34 eV (15%) in HSE06-D3(BJ), 0.43 eV (19%) in rev-vdW-DF2, 0.49 eV (21%) in RPBE. Of 8 differences over 0.3 eV between those cases, r²SCAN+rVV10 had the right sign in 8, and was off by 0.63 eV (39%) on average. Most of the references rest on desorption peaks with an assumed prefactor, and are uncertain by about 15%. The largest misses, on diamond, are each for one mechanism. RPBE has no dispersion term, so can put a state that dispersion binds, as it does a large adsorbed molecule, far too high. The methods' agreement is therefore also counted without it. A value “on a cluster” is a hybrid's on the slab, corrected to the named method on a cluster that is cut from it, and so isn't independent of that hybrid's."], "members": [{"member": "Ge, with one atom from each of two neighbouring top atoms that aren't dimerised (GeH–H and GeH–H)", "r²SCAN+rVV10": 2.08, "HSE06-D3(BJ)": 2.12, "rev-vdW-DF2": 1.83, "RPBE": 1.84}, {"member": "Si, with one atom from each of two neighbouring top atoms that aren't dimerised (SiH–H and SiH–H)", "r²SCAN+rVV10": 2.71, "CCSD(T) on a cluster": 3.02, "HSE06-D3(BJ)": 2.65, "rev-vdW-DF2": 2.59, "RPBE": 2.55, "ωB97M-V": 2.99}], "agreement": {"margin": 0.03, "all methods but RPBE and CCSD(T) on a cluster": {"on_each_member's_sign": {"agree": 2, "disagree": 0}, "on_each_pair's_order": {"agree": 1, "disagree": 0}}, "all methods": {"on_each_member's_sign": {"agree": 2, "disagree": 0}, "on_each_pair's_order": {"agree": 1, "disagree": 0}}, "HSE06-D3(BJ) against r²SCAN+rVV10": {"on_each_member's_sign": {"agree": 2, "disagree": 0}, "on_each_pair's_order": {"agree": 1, "disagree": 0}, "mean_difference": -0.01, "mean_absolute_difference_as_percent_of_the_mean_size": 2.1, "mean_absolute_difference_in_changes_between_members_as_percent_of_their_mean_size": 15.9}, "rev-vdW-DF2 against r²SCAN+rVV10": {"on_each_member's_sign": {"agree": 2, "disagree": 0}, "on_each_pair's_order": {"agree": 1, "disagree": 0}, "mean_difference": -0.185, "mean_absolute_difference_as_percent_of_the_mean_size": 7.7, "mean_absolute_difference_in_changes_between_members_as_percent_of_their_mean_size": 20.6}, "RPBE against r²SCAN+rVV10": {"on_each_member's_sign": {"agree": 2, "disagree": 0}, "on_each_pair's_order": {"agree": 1, "disagree": 0}, "mean_difference": -0.2, "mean_absolute_difference_as_percent_of_the_mean_size": 8.4, "mean_absolute_difference_in_changes_between_members_as_percent_of_their_mean_size": 12.7}}}, {"quantity": "the reaction energy, in eV", "methods_and_checks": ["Plane-wave PAW DFT on slabs in the DFT code, with no zero-point terms. A learned potential proposed the structures, r²SCAN+rVV10 converged them, and any other method is a single point on those. This sort of step missed our check against measurements. Against 6 measured barriers to the desorption of H₂ from Si, Ge and diamond, and of HCl and HBr from Ge, with zero-point terms added and the lowest of our mechanisms for each, r²SCAN+rVV10 was off by 0.33 eV on average (15% of their mean size), and too high in 4. On the same structures the error was 0.34 eV (15%) in HSE06-D3(BJ), 0.43 eV (19%) in rev-vdW-DF2, 0.49 eV (21%) in RPBE. Of 8 differences over 0.3 eV between those cases, r²SCAN+rVV10 had the right sign in 8, and was off by 0.63 eV (39%) on average. Most of the references rest on desorption peaks with an assumed prefactor, and are uncertain by about 15%. The largest misses, on diamond, are each for one mechanism. RPBE has no dispersion term, so can put a state that dispersion binds, as it does a large adsorbed molecule, far too high. The methods' agreement is therefore also counted without it. A value “on a cluster” is a hybrid's on the slab, corrected to the named method on a cluster that is cut from it, and so isn't independent of that hybrid's."], "members": [{"member": "Ge, with one atom from each of two neighbouring top atoms that aren't dimerised (GeH–H and GeH–H)", "r²SCAN+rVV10": -0.02, "HSE06-D3(BJ)": 0.02, "rev-vdW-DF2": -0.12, "RPBE": -0.29, "ωB97M-V on a cluster": 0.06}, {"member": "Si, with one atom from each of two neighbouring top atoms that aren't dimerised (SiH–H and SiH–H)", "r²SCAN+rVV10": 0.2, "CCSD(T) on a cluster": 0.27, "HSE06-D3(BJ)": 0.22, "rev-vdW-DF2": 0.16, "RPBE": -0.09, "ωB97M-V": 0.33}], "agreement": {"margin": 0.03, "all methods but RPBE and ωB97M-V on a cluster and CCSD(T) on a cluster": {"on_each_member's_sign": {"agree": 1, "disagree": 0, "too_close_to_tell": 1}, "on_each_pair's_order": {"agree": 1, "disagree": 0}}, "all methods": {"on_each_member's_sign": {"agree": 0, "disagree": 2}, "on_each_pair's_order": {"agree": 1, "disagree": 0}}, "HSE06-D3(BJ) against r²SCAN+rVV10": {"on_each_member's_sign": {"agree": 1, "disagree": 0, "too_close_to_tell": 1}, "on_each_pair's_order": {"agree": 1, "disagree": 0}, "mean_difference": 0.03, "mean_absolute_difference_as_percent_of_the_mean_size": 27.3, "mean_absolute_difference_in_changes_between_members_as_percent_of_their_mean_size": 9.1}, "rev-vdW-DF2 against r²SCAN+rVV10": {"on_each_member's_sign": {"agree": 1, "disagree": 0, "too_close_to_tell": 1}, "on_each_pair's_order": {"agree": 1, "disagree": 0}, "mean_difference": -0.07, "mean_absolute_difference_as_percent_of_the_mean_size": 63.6, "mean_absolute_difference_in_changes_between_members_as_percent_of_their_mean_size": 27.3}, "RPBE against r²SCAN+rVV10": {"on_each_member's_sign": {"agree": 0, "disagree": 1, "too_close_to_tell": 1}, "on_each_pair's_order": {"agree": 1, "disagree": 0}, "mean_difference": -0.28, "mean_absolute_difference_as_percent_of_the_mean_size": 254.5, "mean_absolute_difference_in_changes_between_members_as_percent_of_their_mean_size": 9.1}}}]}